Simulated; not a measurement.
{"series": "A metal's adatom takes a ligand from the terrace and desorbs (the metal and its face: Mo on Mo(110); the element that it takes: Cl; the atoms of that element that it already has: 3; its other ligands, which are O atoms: 0)", "what_changes": "the atoms of that element on the cell's terrace", "about": "These values are gathered from the members' own records, and the series may have further members that aren't given here. A pair of members is compared in the methods that have both. The methods disagree on it if two put it in opposite orders, each by more than any stated margin, and it's otherwise too close to tell if one is within that margin. Signs are counted likewise. A percentage is null where the mean size is within the margin. Agreement between methods doesn't show that they're right.", "quantities": [{"quantity": "the barrier to the ligand's uptake, from the lowest earlier minimum, in eV", "methods_and_checks": ["Plane-wave PAW DFT on slabs in the DFT code, with no zero-point terms. A learned potential proposed the structures, r²SCAN+rVV10 converged them, and any other method is a single point on those. This sort of step hasn't been checked against measurements. In a related check of 14 measured bonds of H, O, Cl and I atoms to metals, r²SCAN+rVV10 overbound by a mean 12% (28% in the four with a halogen), where RPBE erred by 5%. RPBE has no dispersion term, so can put a state that dispersion binds, as it does a large adsorbed molecule, far too high. The methods' agreement is therefore also counted without it. Each member's path starts from just one arrangement. So a difference of several tenths of an eV, or as much as a barrier itself, may only reflect the side from which the ligand comes, or a missed path."], "members": [{"member": "1", "note": "No path was found. One of its adsorbed product's ligands still sits in a hollow of the terrace."}, {"member": "4", "note": "Its own record lists a doubt. One of its adsorbed product's ligands still sits in a hollow of the terrace. Its path ends 0.15 eV above the lowest adsorbed product found.", "r²SCAN+rVV10": 0.42, "rev-vdW-DF2": 0.35, "RPBE": 0.56}, {"member": "6", "note": "Its own record lists a doubt. Its path ends 0.46 eV above the lowest adsorbed product found.", "r²SCAN+rVV10": 0.23, "rev-vdW-DF2": 0.17, "RPBE": 0.26}], "agreement": {"margin": 0.03, "all methods but RPBE": {"on_each_member's_sign": {"agree": 2, "disagree": 0}, "on_each_pair's_order": {"agree": 1, "disagree": 0}}, "all methods": {"on_each_member's_sign": {"agree": 2, "disagree": 0}, "on_each_pair's_order": {"agree": 1, "disagree": 0}}, "rev-vdW-DF2 against r²SCAN+rVV10": {"on_each_member's_sign": {"agree": 2, "disagree": 0}, "on_each_pair's_order": {"agree": 1, "disagree": 0}, "mean_difference": -0.065, "mean_absolute_difference_as_percent_of_the_mean_size": 20.0, "mean_absolute_difference_in_changes_between_members_as_percent_of_their_mean_size": 5.3}, "RPBE against r²SCAN+rVV10": {"on_each_member's_sign": {"agree": 2, "disagree": 0}, "on_each_pair's_order": {"agree": 1, "disagree": 0}, "mean_difference": 0.085, "mean_absolute_difference_as_percent_of_the_mean_size": 26.2, "mean_absolute_difference_in_changes_between_members_as_percent_of_their_mean_size": 57.9}}}, {"quantity": "the reaction energy of the ligand's uptake, to the lowest adsorbed product found, in eV", "methods_and_checks": ["Plane-wave PAW DFT on slabs in the DFT code, with no zero-point terms. A learned potential proposed the structures, r²SCAN+rVV10 converged them, and any other method is a single point on those. This sort of step hasn't been checked against measurements. In a related check of 14 measured bonds of H, O, Cl and I atoms to metals, r²SCAN+rVV10 overbound by a mean 12% (28% in the four with a halogen), where RPBE erred by 5%. RPBE has no dispersion term, so can put a state that dispersion binds, as it does a large adsorbed molecule, far too high. The methods' agreement is therefore also counted without it."], "members": [{"member": "1", "note": "Its own record lists a doubt. One of its adsorbed product's ligands still sits in a hollow of the terrace.", "r²SCAN+rVV10": 0.22, "rev-vdW-DF2": 0.18, "RPBE": 0.06}, {"member": "4", "note": "Its own record lists a doubt. One of its adsorbed product's ligands still sits in a hollow of the terrace.", "r²SCAN+rVV10": 0.03, "rev-vdW-DF2": -0.07, "RPBE": 0.01}, {"member": "6", "note": "Its own record lists a doubt.", "r²SCAN+rVV10": -0.77, "rev-vdW-DF2": -0.6, "RPBE": -0.8}], "agreement": {"margin": 0.03, "all methods but RPBE": {"on_each_member's_sign": {"agree": 2, "disagree": 0, "too_close_to_tell": 1}, "on_each_pair's_order": {"agree": 3, "disagree": 0}}, "all methods": {"on_each_member's_sign": {"agree": 2, "disagree": 0, "too_close_to_tell": 1}, "on_each_pair's_order": {"agree": 3, "disagree": 0}}, "rev-vdW-DF2 against r²SCAN+rVV10": {"on_each_member's_sign": {"agree": 2, "disagree": 0, "too_close_to_tell": 1}, "on_each_pair's_order": {"agree": 3, "disagree": 0}, "mean_difference": 0.01, "mean_absolute_difference_as_percent_of_the_mean_size": 30.4, "mean_absolute_difference_in_changes_between_members_as_percent_of_their_mean_size": 27.3}, "RPBE against r²SCAN+rVV10": {"on_each_member's_sign": {"agree": 2, "disagree": 0, "too_close_to_tell": 1}, "on_each_pair's_order": {"agree": 3, "disagree": 0}, "mean_difference": -0.07, "mean_absolute_difference_as_percent_of_the_mean_size": 20.6, "mean_absolute_difference_in_changes_between_members_as_percent_of_their_mean_size": 14.1}}}, {"quantity": "the desorption energy of the lowest adsorbed product found, in eV", "methods_and_checks": ["Plane-wave PAW DFT on slabs in the DFT code, with no zero-point terms. A learned potential proposed the structures, r²SCAN+rVV10 converged them, and any other method is a single point on those. This sort of step hasn't been checked against measurements. In a related check of 14 measured bonds of H, O, Cl and I atoms to metals, r²SCAN+rVV10 overbound by a mean 12% (28% in the four with a halogen), where RPBE erred by 5%. RPBE has no dispersion term, so can put a state that dispersion binds, as it does a large adsorbed molecule, far too high. The methods' agreement is therefore also counted without it."], "members": [{"member": "1", "note": "Its own record lists a doubt. One of its adsorbed product's ligands still sits in a hollow of the terrace.", "r²SCAN+rVV10": 5.91, "rev-vdW-DF2": 5.73, "RPBE": 3.57}, {"member": "4", "note": "Its own record lists a doubt. One of its adsorbed product's ligands still sits in a hollow of the terrace.", "r²SCAN+rVV10": 5.89, "rev-vdW-DF2": 5.72, "RPBE": 3.46}, {"member": "6", "note": "Its own record lists a doubt.", "r²SCAN+rVV10": 5.49, "rev-vdW-DF2": 5.21, "RPBE": 2.9}], "agreement": {"margin": 0.03, "all methods but RPBE": {"on_each_member's_sign": {"agree": 3, "disagree": 0}, "on_each_pair's_order": {"agree": 2, "disagree": 0, "too_close_to_tell": 1}}, "all methods": {"on_each_member's_sign": {"agree": 3, "disagree": 0}, "on_each_pair's_order": {"agree": 2, "disagree": 0, "too_close_to_tell": 1}}, "rev-vdW-DF2 against r²SCAN+rVV10": {"on_each_member's_sign": {"agree": 3, "disagree": 0}, "on_each_pair's_order": {"agree": 2, "disagree": 0, "too_close_to_tell": 1}, "mean_difference": -0.21, "mean_absolute_difference_as_percent_of_the_mean_size": 3.6, "mean_absolute_difference_in_changes_between_members_as_percent_of_their_mean_size": 26.2}, "RPBE against r²SCAN+rVV10": {"on_each_member's_sign": {"agree": 3, "disagree": 0}, "on_each_pair's_order": {"agree": 2, "disagree": 0, "too_close_to_tell": 1}, "mean_difference": -2.45, "mean_absolute_difference_as_percent_of_the_mean_size": 42.6, "mean_absolute_difference_in_changes_between_members_as_percent_of_their_mean_size": 59.5}}}, {"quantity": "the reaction energy, to the product in the gas, in eV", "methods_and_checks": ["Plane-wave PAW DFT on slabs in the DFT code, with no zero-point terms. A learned potential proposed the structures, r²SCAN+rVV10 converged them, and any other method is a single point on those. This sort of step hasn't been checked against measurements. In a related check of 14 measured bonds of H, O, Cl and I atoms to metals, r²SCAN+rVV10 overbound by a mean 12% (28% in the four with a halogen), where RPBE erred by 5%. RPBE has no dispersion term, so can put a state that dispersion binds, as it does a large adsorbed molecule, far too high. The methods' agreement is therefore also counted without it."], "members": [{"member": "1", "note": "Its own record lists a doubt. One of its adsorbed product's ligands still sits in a hollow of the terrace.", "r²SCAN+rVV10": 6.13, "rev-vdW-DF2": 5.91, "RPBE": 3.62}, {"member": "4", "note": "Its own record lists a doubt. One of its adsorbed product's ligands still sits in a hollow of the terrace.", "r²SCAN+rVV10": 5.92, "rev-vdW-DF2": 5.65, "RPBE": 3.48}, {"member": "6", "note": "Its own record lists a doubt.", "r²SCAN+rVV10": 4.71, "rev-vdW-DF2": 4.61, "RPBE": 2.1}], "agreement": {"margin": 0.03, "all methods but RPBE": {"on_each_member's_sign": {"agree": 3, "disagree": 0}, "on_each_pair's_order": {"agree": 3, "disagree": 0}}, "all methods": {"on_each_member's_sign": {"agree": 3, "disagree": 0}, "on_each_pair's_order": {"agree": 3, "disagree": 0}}, "rev-vdW-DF2 against r²SCAN+rVV10": {"on_each_member's_sign": {"agree": 3, "disagree": 0}, "on_each_pair's_order": {"agree": 3, "disagree": 0}, "mean_difference": -0.197, "mean_absolute_difference_as_percent_of_the_mean_size": 3.5, "mean_absolute_difference_in_changes_between_members_as_percent_of_their_mean_size": 12.0}, "RPBE against r²SCAN+rVV10": {"on_each_member's_sign": {"agree": 3, "disagree": 0}, "on_each_pair's_order": {"agree": 3, "disagree": 0}, "mean_difference": -2.52, "mean_absolute_difference_as_percent_of_the_mean_size": 45.1, "mean_absolute_difference_in_changes_between_members_as_percent_of_their_mean_size": 12.0}}}]}